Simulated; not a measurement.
{"formula": "Pb5MnSb2O11", "space_group": "Cmcm", "property": "Bader charges", "method": {"name": "r²SCAN+U (U = 1.7 eV on Mn), with Bader's analysis of the density", "program": "our DFT code", "known_error": "In our tests on over 100 crystals, our DFT code's and VASP's mean charges of an element differed by 0.01 e in the median, and by about 0.3 e at most, in perchlorates, where our DFT code's match a calculation with all the electrons."}, "notes": ["Sites are numbered by element in the order of the structure's list, and are given only where an element's atoms differ by 0.05 e or more.", "A Bader charge is not an oxidation state: in a salt it's usually smaller, and in an alloy it also counts how the atoms share the space.", "Our own script averages the atoms' charges, and gives any maximum of the density on a bond between two like atoms of a non-metal or metalloid to those atoms.", "The values leave out spin–orbit coupling.", "The remaining notes are on the crystal's structure and ground state.", "In our tests on oxides of divalent Mn or Ni, the gap in r²SCAN with a U was mostly too narrow, by up to 1.8 eV.", "r²SCAN+U can choose the wrong magnetic order, or give one to a crystal that really has none."], "structure": {"cell": {"a": 9.113, "b": 11.569, "c": 10.98}, "sites": [["Pb", "4c", 0, 0.0015, 0.25], ["Pb", "8f", 0, 0.221, 0.0242], ["Pb", "8g", 0.2261, 0.7178, 0.25], ["Mn", "4c", 0, 0.4182, 0.25], ["Sb", "8e", 0.3251, 0, 0], ["O", "4c", 0, 0.201, 0.25], ["O", "8f", 0, 0.4387, 0.6016], ["O", "16h", 0.1611, 0.3622, 0.1081], ["O", "16h", 0.1844, 0.0774, 0.1074]], "relaxed_in": "r²SCAN+U (U = 1.7 eV on Mn)", "starting_structure": "a measured one from the Crystallography Open Database"}, "values": {"mean_charges_e": {"Pb": 1.34, "Mn": 1.54, "Sb": 3.01, "O": -1.3}, "charges_of_unlike_sites_e": {"O1": -1.23, "O2": -1.33, "O3": -1.31, "O4": -1.28}, "mean_basin_volumes_Å3": {"Pb": 22.7, "Mn": 10.6, "Sb": 9.2, "O": 13.4}}, "ground_state": {"method": "r²SCAN+U", "program": "our DFT code", "energy_above_hull_meV_per_atom": 0, "magnetic_order": "antiferromagnetic"}, "run_times": {"this_property": ["Our DFT code, r²SCAN+U single point with Bader charges (38 atoms, 72 k-points, spin-polarised): 1.7 min on 16 vCPUs (AMD EPYC)."]}}